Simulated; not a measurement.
{"material": "amorphous P₀.₈Al₀.₂O₂.₃ on GaN", "family": "amorphous insulators on GaN and silicon carbide", "design": {"channel": "GaN", "host": "P", "guest": "Al", "share": 0.2, "nitrogen": 0}, "what": "one cell of amorphous P₀.₈Al₀.₂O₂.₃", "formula": "Al7O78P27", "method": "Quenched from the melt with the learned potential PET-MAD, which also gave the vibrations, and relaxed with its cell in r²SCAN (our DFT code). The gap with vibrations is from one snapshot, so its difference from the gap at rest is noisy. A gap is at Γ. It passes over one filled level for every 20 anions, and up to as many empty ones that are spread over fewer than ten atoms. The optical permittivity is from r²SCAN in VASP.", "check_against_measurements": {"summary": "Barriers for holes were compared with 18 photoemission values from three groups, mostly of simple oxides on GaN. A change of insulator within one group's values was 0.63 eV off, against 1.03 eV for predicting no change, but among the metal oxides alone it was hardly better than predicting no change. Barriers for electrons failed the same check (1.6 eV off, no better than no change), and oxynitrides, the interface's own dipole and the other properties are unchecked.", "properties": {"barrier for holes": {"bar": "missed, with an error in a change of 0.63 eV, where 0.5 was allowed and predicting no change gives 1.03", "least_change_taken_as_resolved": "0.65 eV"}}, "failed": {"barrier for electrons": "an error in a change of 1.63 eV, against a bar of 0.50 and 1.60 for predicting no change"}}, "known_limit": "Against 12 measured cases on GaN and SiC, ten of this method's conduction edges were within about 0.8 eV, as often high as low. MgO's was about 3 eV too low, and that of an oxide of Al and Ti 1.5 eV too high. So a change in the barrier for electrons between insulators was no better than predicting none.", "caveats": ["By our own rule, a cell is partly crystallised if its cations' strongest Bragg peak is over half a perfect crystal's. Glassy ones have 0.15 to 0.4 of it, and some lie between.", "The hybrid's gaps of these glasses can miss those of real films by about 2 eV either way. Silica's is 9.9 eV against a measured 8.9 (Afanas'ev and Stesmans, 2000), and MgO's barriers on GaN are 2.3 eV for holes and 0.1 for electrons, against a measured 1.2 and 2.8 (Supardan and colleagues, 2019)."], "quench_ps": 13.8, "partly_crystallised": false, "density_g_cm3": 1.827, "optical_permittivity_zz": 1.865, "gap_ev": {"r2scan": 5.045, "hse06": 6.192, "dielectric_dependent_pbe0": 10.062, "dielectric_dependent_pbe0_with_vibrations": 10.162}, "cations": {"Al": {"anions_around": 4.714, "median_bond_angstrom": 1.826}, "P": {"anions_around": 4.037, "median_bond_angstrom": 1.557}}, "largest_force_left_ev_angstrom": 0.115, "structure_from_learned_potential": {"lattice_angstrom": [[12.998, 0.0, 0.0], [0.0, 12.998, 0.0], [0.0, 0.0, 12.998]], "sites_fractional": [["O", 0.4138, 0.5079, 0.9521], ["O", 0.8616, 0.3641, 0.291], ["O", 0.4591, 0.9714, 0.6862], ["O", 0.3308, 0.0294, 0.2162], ["P", 0.1972, 0.8321, 0.5922], ["P", 0.5165, 0.9046, 0.1287], ["Al", 0.8522, 0.7056, 0.1007], ["P", 0.4119, 0.4091, 0.8778], ["O", 0.044, 0.9037, 0.0092], ["O", 0.281, 0.8772, 0.3231], ["O", 0.6968, 0.308, 0.9742], ["P", 0.3498, 0.5558, 0.0477], ["O", 0.3317, 0.158, 0.0263], ["O", 0.8963, 0.5799, 0.145], ["O", 0.9566, 0.7658, 0.1699], ["O", 0.3676, 0.0594, 0.538], ["Al", 0.1537, 0.8836, 0.3687], ["O", 0.1545, 0.7675, 0.1472], ["O", 0.1809, 0.7843, 0.8519], ["P", 0.7224, 0.2128, 0.9008], ["O", 0.4803, 0.1792, 0.1957], ["P", 0.4936, 0.2497, 0.2888], ["O", 0.6622, 0.818, 0.3284], ["P", 0.6731, 0.5653, 0.349], ["O", 0.6242, 0.0519, 0.7427], ["O", 0.4489, 0.2014, 0.3864], ["P", 0.0654, 0.7458, 0.2118], ["O", 0.5872, 0.5786, 0.123], ["O", 0.0149, 0.4413, 0.2045], ["O", 0.6491, 0.4904, 0.9619], ["O", 0.7483, 0.6422, 0.0258], ["O", 0.6212, 0.652, 0.6439], ["O", 0.7614, 0.8006, 0.1511], ["P", 0.1814, 0.0856, 0.7653], ["O", 0.9282, 0.0851, 0.2882], ["O", 0.7924, 0.9496, 0.269], ["O", 0.5851, 0.3817, 0.1104], ["O", 0.7626, 0.2014, 0.4258], ["O", 0.204, 0.1627, 0.8475], ["P", 0.5757, 0.9911, 0.6435], ["P", 0.3541, 0.0013, 0.636], ["P", 0.3679, 0.944, 0.2864], ["O", 0.625, 0.9305, 0.1729], ["O", 0.5628, 0.0733, 0.5617], ["O", 0.1157, 0.8659, 0.6803], ["O", 0.0703, 0.7931, 0.321], ["O", 0.633, 0.1283, 0.9202], ["O", 0.1568, 0.9786, 0.8294], ["P", 0.5835, 0.1462, 0.8051], ["O", 0.3235, 0.3419, 0.9084], ["P", 0.9597, 0.8509, 0.9411], ["P", 0.4761, 0.7361, 0.9743], ["O", 0.1081, 0.1018, 0.683], ["O", 0.3979, 0.5101, 0.1444], ["O", 0.7354, 0.6285, 0.2808], ["O", 0.0993, 0.0049, 0.3348], ["O", 0.4787, 0.9978, 0.0737], ["P", 0.1251, 0.8653, 0.8006], ["Al", 0.0549, 0.2095, 0.0817], ["O", 0.0114, 0.9707, 0.1662], ["O", 0.7408, 0.4696, 0.3926], ["P", 0.8579, 0.4404, 0.3896], ["O", 0.9171, 0.5386, 0.3379], ["P", 0.9731, 0.3309, 0.2473], ["O", 0.8832, 0.9446, 0.97], ["O", 0.476, 0.1729, 0.796], ["O", 0.099, 0.1382, 0.1947], ["P", 0.6056, 0.3833, 0.9978], ["O", 0.4398, 0.7959, 0.8885], ["O", 0.7459, 0.1351, 0.2415], ["O", 0.6711, 0.2364, 0.7904], ["P", 0.9649, 0.9983, 0.0518], ["P", 0.6901, 0.6559, 0.5563], ["O", 0.9012, 0.4075, 0.4858], ["O", 0.297, 0.0604, 0.7216], ["Al", 0.2522, 0.2343, 0.9551], ["O", 0.9517, 0.2727, 0.147], ["O", 0.0403, 0.2879, 0.3253], ["O", 0.4403, 0.8695, 0.2147], ["P", 0.969, 0.5485, 0.229], ["Al", 0.5151, 0.4683, 0.199], ["O", 0.634, 0.6159, 0.4546], ["Al", 0.4861, 0.0816, 0.447], ["P", 0.6427, 0.598, 0.0253], ["P", 0.8287, 0.0542, 0.2268], ["O", 0.6314, 0.8965, 0.6257], ["O", 0.3003, 0.8945, 0.6259], ["O", 0.2167, 0.723, 0.5858], ["O", 0.2393, 0.5561, 0.0365], ["P", 0.709, 0.8588, 0.2363], ["O", 0.1558, 0.8919, 0.5008], ["O", 0.4384, 0.9777, 0.371], ["P", 0.6843, 0.1685, 0.3536], ["O", 0.5158, 0.3482, 0.9314], ["O", 0.9989, 0.8572, 0.8284], ["O", 0.0099, 0.0971, 0.0131], ["O", 0.4588, 0.3577, 0.268], ["Al", 0.3972, 0.1032, 0.1201], ["O", 0.5738, 0.6653, 0.9498], ["O", 0.5751, 0.515, 0.3113], ["O", 0.0609, 0.6209, 0.2407], ["O", 0.8537, 0.0484, 0.1119], ["O", 0.6167, 0.2592, 0.3058], ["O", 0.9114, 0.7519, 0.9721], ["O", 0.7979, 0.6813, 0.5418], ["P", 0.0435, 0.0544, 0.2489], ["O", 0.8293, 0.1847, 0.9102], ["O", 0.4389, 0.4338, 0.7729], ["O", 0.611, 0.0803, 0.3711], ["O", 0.5331, 0.8079, 0.0622], ["O", 0.1447, 0.2744, 0.0193], ["O", 0.4002, 0.6726, 0.0411]]}, "structure_after_r2scan": {"lattice_angstrom": [[13.044, -0.786, -0.551], [-0.786, 13.539, 0.903], [-0.551, 0.903, 11.817]], "sites_fractional": [["O", 0.3812, 0.5129, 0.9176], ["O", 0.9308, 0.3622, 0.2893], ["O", 0.4474, 0.9997, 0.7584], ["O", 0.341, 0.0071, 0.2164], ["P", 0.2013, 0.8116, 0.6626], ["P", 0.4967, 0.8766, 0.1445], ["Al", 0.8259, 0.704, 0.1097], ["P", 0.3605, 0.4324, 0.828], ["O", 0.0195, 0.9367, 0.0263], ["O", 0.2895, 0.8684, 0.3729], ["O", 0.6689, 0.3886, 0.8716], ["P", 0.3277, 0.5263, 0.0312], ["O", 0.3558, 0.1341, 0.985], ["O", 0.903, 0.6002, 0.088], ["O", 0.9393, 0.756, 0.1982], ["O", 0.386, 0.0492, 0.5509], ["Al", 0.1539, 0.838, 0.3883], ["O", 0.1307, 0.8356, 0.2212], ["O", 0.1151, 0.8043, 0.9292], ["P", 0.6912, 0.2733, 0.8979], ["O", 0.5076, 0.1492, 0.1802], ["P", 0.5197, 0.2172, 0.2736], ["O", 0.6599, 0.755, 0.3446], ["P", 0.7128, 0.5309, 0.3064], ["O", 0.6327, 0.0717, 0.7808], ["O", 0.4747, 0.1662, 0.3827], ["P", 0.0498, 0.7473, 0.2447], ["O", 0.564, 0.5716, 0.0905], ["O", 0.0294, 0.4745, 0.1417], ["O", 0.6143, 0.5504, 0.8962], ["O", 0.7147, 0.681, 0.0006], ["O", 0.6918, 0.6918, 0.561], ["O", 0.7553, 0.8068, 0.1573], ["P", 0.1739, 0.0873, 0.7504], ["O", 0.9238, 0.0448, 0.3421], ["O", 0.772, 0.9207, 0.3121], ["O", 0.5592, 0.395, 0.0336], ["O", 0.8042, 0.216, 0.4358], ["O", 0.1874, 0.1692, 0.8241], ["P", 0.5624, 0.9727, 0.7373], ["P", 0.3527, 0.0103, 0.6675], ["P", 0.3754, 0.9272, 0.3103], ["O", 0.6096, 0.8944, 0.2008], ["O", 0.5636, 0.9843, 0.6096], ["O", 0.1043, 0.8564, 0.7086], ["O", 0.0658, 0.7248, 0.3748], ["O", 0.5793, 0.2116, 0.874], ["O", 0.163, 0.9836, 0.8407], ["P", 0.6115, 0.1831, 0.7527], ["O", 0.3187, 0.3354, 0.8929], ["P", 0.9322, 0.8879, 0.9458], ["P", 0.4343, 0.7372, 0.9728], ["O", 0.0978, 0.0836, 0.6537], ["O", 0.3889, 0.4715, 0.1307], ["O", 0.7575, 0.6101, 0.2185], ["O", 0.0881, 0.9529, 0.3866], ["O", 0.4752, 0.9714, 0.0713], ["P", 0.0972, 0.8797, 0.8321], ["Al", 0.0832, 0.1984, 0.118], ["O", 0.989, 0.965, 0.199], ["O", 0.7877, 0.4453, 0.3402], ["P", 0.9077, 0.4394, 0.3699], ["O", 0.9558, 0.542, 0.2986], ["P", 0.0376, 0.3685, 0.2274], ["O", 0.8608, 0.9717, 0.9695], ["O", 0.5485, 0.2098, 0.648], ["O", 0.0909, 0.1207, 0.2575], ["P", 0.5767, 0.4356, 0.9123], ["O", 0.3833, 0.8129, 0.8987], ["O", 0.7505, 0.1059, 0.2771], ["O", 0.7227, 0.248, 0.7776], ["P", 0.943, 0.0119, 0.0722], ["P", 0.739, 0.6867, 0.4565], ["O", 0.942, 0.4261, 0.4892], ["O", 0.2913, 0.0842, 0.7134], ["Al", 0.2635, 0.2134, 0.9448], ["O", 0.0114, 0.2917, 0.1456], ["O", 0.1306, 0.37, 0.3036], ["O", 0.4227, 0.8464, 0.2419], ["P", 0.9886, 0.5681, 0.172], ["Al", 0.5181, 0.442, 0.1613], ["O", 0.7006, 0.5751, 0.418], ["Al", 0.5081, 0.0549, 0.4793], ["P", 0.6103, 0.6271, 0.9873], ["P", 0.8204, 0.0284, 0.2658], ["O", 0.5947, 0.8866, 0.8125], ["O", 0.2897, 0.9074, 0.6736], ["O", 0.2332, 0.723, 0.7326], ["O", 0.2161, 0.5112, 0.0234], ["P", 0.7035, 0.8328, 0.2527], ["O", 0.1702, 0.8165, 0.5383], ["O", 0.4668, 0.9609, 0.3875], ["P", 0.7131, 0.1656, 0.3815], ["O", 0.4867, 0.416, 0.8241], ["O", 0.975, 0.9052, 0.8247], ["O", 0.9907, 0.1169, 0.0423], ["O", 0.484, 0.3176, 0.2322], ["Al", 0.4124, 0.0771, 0.1029], ["O", 0.5294, 0.6985, 0.9239], ["O", 0.6119, 0.4719, 0.2755], ["O", 0.0796, 0.6521, 0.1867], ["O", 0.8348, 0.034, 0.1382], ["O", 0.6435, 0.2384, 0.3002], ["O", 0.8816, 0.7866, 0.9782], ["O", 0.8423, 0.7231, 0.4201], ["P", 0.0342, 0.0226, 0.3002], ["O", 0.7554, 0.2499, 0.0017], ["O", 0.3218, 0.4714, 0.7147], ["O", 0.6436, 0.0835, 0.4432], ["O", 0.4965, 0.7829, 0.0857], ["O", 0.1902, 0.2246, 0.0517], ["O", 0.3702, 0.6454, 0.0341]]}, "run_times": ["r²SCAN and HSE06 on the channel's crystal in our DFT code (4 atoms): 11 s on 16 vCPUs (Intel Xeon).", "melt, quench and vibrations of the glass with PET-MAD, 6 runs (112 atoms): 1,599 to 1,708 s each on 4 vCPUs (AMD EPYC).", "r²SCAN relaxation of the glass in our DFT code, 6 runs (112 atoms): 231 to 1,158 s each on 16 vCPUs (AMD EPYC, Intel Xeon).", "levels of the glass in our DFT code, once with HSE06 and twice with dielectric-dependent PBE0, 6 runs (112 atoms): 265 to 820 s each on 16 vCPUs (AMD EPYC, Intel Xeon).", "melt and quench of the insulator on the channel with PET-MAD, 10 runs (296 atoms): 1,253 to 2,231 s each on 16 vCPUs (AMD EPYC).", "r²SCAN relaxation of the stack in our DFT code, 10 runs (386 atoms): 482 to 1,193 s each on 16 vCPUs (AMD EPYC, Intel Xeon)."]}